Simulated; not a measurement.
{"formula": "KScGeBr6", "space_group": "P-31c", "property": "effective masses", "method": {"name": "r²SCAN+rVV10 without spin–orbit coupling or phonons, as the bare bands' conductivity masses, averaged over each edge's carriers at 300 K", "program": "The DFT code and BoltzTraP2 26.3.1"}, "notes": ["A carrier's mass is the harmonic mean over directions.", "The distance to the next band is the least at one k-point, among the states within 0.1 eV of the edge.", "A density-of-states mass gives the effective density of states at 300 K, and can lie under the conductivity mass where a band isn't parabolic.", "Values are capped at 50 mₑ. A heavier mass is only rough, and the interpolation's noise can make it far too light.", "Coordinates of k are in the reciprocal axes of the conventional cell.", "The remaining notes are on the crystal's structure and ground state.", "The gap of a halide in r²SCAN+rVV10 is typically 25 to 35% too narrow, by our tests."], "caution": "Some of these results are doubtful; see the notes after them.", "values": {"electron_mass_mₑ": 40, "electron_masses_by_direction_mₑ": {"in the ab plane": 32, "along c": "over 50"}, "electron_density_of_states_mass_mₑ": 29, "effective_density_of_conduction_states_at_300_K_per_cm3": 3.9e+21, "conduction_bottom_at": "near k = (0.41, −0.21, 0.02)", "distance_to_the_next_conduction_band_eV": 0.0, "hole_mass_mₑ": 8.9, "hole_masses_by_direction_mₑ": {"in the ab plane": 8.5, "along c": 10}, "hole_density_of_states_mass_mₑ": 15, "effective_density_of_valence_states_at_300_K_per_cm3": 1.5e+21, "valence_top_at": "near k = (0.41, −0.21, 0.02)", "distance_to_the_next_valence_band_eV": 0.0}, "structure": {"cell": {"a": 7.052, "c": 13.704}, "sites": [["K", "2b", 0, 0, 0], ["Sc", "2c", "1/3", "2/3", 0.25], ["Ge", "2d", "2/3", "1/3", 0.25], ["Br", "12i", 0.0144, 0.3767, 0.137]], "relaxed_in": "r²SCAN+rVV10", "starting_structure": "a calculated one from the Alexandria database"}, "ground_state": {"method": "r²SCAN+rVV10", "program": "dft", "energy_above_hull_meV_per_atom": 20, "magnetic_order": "none"}, "notes_on_the_results": {"notes": ["Electrons, whose edge lies at a point near k = (0.41, −0.21, 0.02): 32.5 mₑ in the ab plane and 71 along c, with a harmonic mean of 39.6. Their density-of-states mass, with all bands and valleys, is 29.0 mₑ. At the edge's own wavevector, the next band lies 0.01 eV higher. Among the states within 0.1 eV of the edge, that vertical distance falls to zero.", "A check of the slopes at some points suggests that the interpolation makes the holes about 7% too light."], "on_the_method": {"known_error": "We have no test on bands as narrow as its electrons' and holes', whose masses depend strongly on the functional, and whose real carriers often hop as small polarons."}}, "run_times": {"this_property": ["r²SCAN+rVV10 single point with band energies, 5 runs (18 atoms, 32 k-points): from 8 s (bands at 17 k-points) to 43 s (bands at 320 k-points) on 16 vCPUs (Intel Xeon), summing to 2.0 min.", "r²SCAN+rVV10 single point with band energies (18 atoms, 32 k-points, bands at 2 k-points): 10 s on 4 vCPUs (Intel Xeon).", "BoltzTraP2, band interpolation and Boltzmann transport (18 atoms, 8 bands, 113 irreducible k-points): 2 s on 4 vCPUs (AMD EPYC).", "Together these used 33 vCPU-minutes."]}}